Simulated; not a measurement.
{"formula": "C8H8CoN4O2S2", "space_group": "P2_1/c", "property": "band gap", "method": {"name": "HSE06, without phonons or spin–orbit coupling", "program": "dft", "known_error": "In our tests on 44 magnetic insulators of 3d metals, HSE06 missed the measured gap, mostly an edge of absorption, by 0.7 eV on average, and was usually too wide."}, "notes": ["Whether the gap is direct is judged in the zone of the magnetic cell, which is twice as large as the crystal's primitive cell and folds its bands.", "Excitations within a partly filled d shell can absorb light far below this gap.", "The remaining notes are on the crystal's structure and ground state.", "r²SCAN+rVV10 can choose the wrong magnetic order, or give one to a crystal that really has none."], "values": {"band_gap_eV": 2.76, "gap_type": "direct", "least_direct_gap_eV": 2.76}, "structure": {"cell": {"a": 5.693, "b": 14.158, "c": 6.802, "beta": 96.58}, "sites": [["Co", "2a", 0, 0, 0], ["C", "4e", 0.2151, 0.1662, 0.4506], ["C", "4e", 0.366, 0.0813, 0.4741], ["C", "4e", 0.4094, 0.5821, 0.9277], ["C", "4e", 0.4809, 0.1091, 0.0147], ["O", "4e", 0.0665, 0.5066, 0.804], ["N", "4e", 0.2781, 0.5026, 0.8996], ["N", "4e", 0.2875, 0.0792, 0.9905], ["H", "4e", 0.05, 0.1527, 0.5128], ["H", "4e", 0.1694, 0.1834, 0.2946], ["H", "4e", 0.3068, 0.2257, 0.5257], ["H", "4e", 0.3288, 0.646, 0.865], ["S", "4e", 0.2509, 0.6507, 0.4529]], "relaxed_in": "r²SCAN+rVV10", "starting_structure": "a measured one from the Crystallography Open Database"}, "ground_state": {"method": "r²SCAN+rVV10", "program": "dft", "energy_above_hull_meV_per_atom": 371, "band_gap_eV": 1.41, "magnetic_order": "antiferromagnetic"}, "run_times": {"this_property": ["HSE06 single point with band energies (100 atoms, 6 k-points, bands at 6 k-points, spin-polarised): 3.0 min on 32 vCPUs (AMD EPYC)."]}}